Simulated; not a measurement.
{"formula": "VMoO5", "space_group": "P4/n", "property": "band gap and magnetic moments under pressure", "method": {"name": "r²SCAN+U+rVV10 (U = 1 eV on V and 2.7 eV on Mo), from cells of slightly less and more volume with the shape and atoms relaxed, at 0 K", "program": "dft", "known_error": "In our tests of r²SCAN on nine mostly stiff crystals without moments, the gap's dE/d ln V was on average 1.0 eV from the measured one and its dE/dP 7 meV per GPa, though a soft crystal's error per GPa can be many times that, and those tests say nothing of a magnet's slopes."}, "notes": ["The remaining notes are on the crystal's structure and ground state.", "r²SCAN+U+rVV10 can choose the wrong magnetic order, or give one to a crystal that really has none.", "A U can give moments to a compound with one d electron that really has none, as it does the metal SrVO₃, and VO₂, whose ions really pair."], "values": {"gap_slope_with_pressure_meV_per_GPa": -46.8, "gap_slope_with_log_volume_eV": 1.56, "least_direct_gap_slope_with_log_volume_eV": 1.49, "log_moment_slope_with_log_volume": 0.03, "hydrostatic_bulk_modulus_GPa": 33.2}, "structure": {"origin_choice": 2, "cell": {"a": 6.553, "c": 4.127}, "sites": [["V", "2c", 0.25, 0.25, 0.3434], ["Mo", "2a", 0.25, 0.75, 0], ["O", "2c", 0.25, 0.25, 0.7326], ["O", "8g", 0.0367, 0.6911, 0.7563]], "relaxed_in": "r²SCAN+U+rVV10 (U = 1 eV on V and 2.7 eV on Mo)", "starting_structure": "a measured one from the Crystallography Open Database"}, "ground_state": {"method": "r²SCAN+U+rVV10", "program": "dft", "energy_above_hull_meV_per_atom": 5, "band_gap_eV": 1.81, "magnetic_order": "antiferromagnetic"}, "notes_on_the_results": {"notes": ["With 2% less and more volume (steps of 0.02 in ln V), and the shape and atoms relaxed, in the same magnetic order, the pressure changes by +0.73 and −0.60 GPa, which is a bulk modulus of 33.2 GPa. Each 1% of volume changes a by 0.12% and c by 0.76%.", "The r²SCAN+U+rVV10 gap changes by −34 meV when squeezed and by +28 meV when stretched, so dE/d ln V is 1.56 eV and dE/dP is −46.8 meV per GPa.", "The least direct gap changes by −32 meV when squeezed and by +27 meV when stretched, so its dE/d ln V is 1.49 eV and its dE/dP is −44.8 meV per GPa.", "The integral of the spin density's size, which is 0.18 μB per atom, changes by −0.05% when squeezed and by +0.06% when stretched, so d ln m/d ln V is 0.03.", "The remaining notes are on the crystal's structure and ground state.", "An estimate puts this formula's other structure higher. It rests on a stored DFT result in the DFT code's r²SCAN+U, shifted by a fit to the scale of the DFT code's r²SCAN+U+rVV10. Only the shift depends on a structure that a learned potential relaxed."]}, "run_times": {"this_property": ["r²SCAN+U+rVV10 relaxation in a fixed cell, 5 runs (14 atoms, 192 k-points, spin-polarised): from 28 s (3 steps) to 97 s (6 steps) on 16 vCPUs, summing to 4.5 min.", "r²SCAN+U+rVV10 single point with band energies, 3 runs (14 atoms, 192 k-points, bands at 27 k-points, spin-polarised): 12 to 34 s each on 16 vCPUs, summing to 73 s.", "Together these used 91 vCPU-minutes."]}}